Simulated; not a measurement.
{"formula": "BaSrTiS4", "space_group": "P2_1/m", "property": "phonon spectrum", "method": {"name": "harmonic phonons by finite displacements in r²SCAN+rVV10", "program": "Our DFT code for the forces and phonopy 4.13 for the interpolation, with our own scripts for the force constants and sums", "known_error": "In our tests of r²SCAN, 11 of 136 crystals with a measured structure had an imaginary mode, and in 7 crystals whose lowest mode was at 20i to 73i cm⁻¹, VASP's lay within 9 cm⁻¹ of it."}, "notes": ["The force constants are from frozen waves at 8 distinct wavevectors, on a superlattice that is at least 13 Å across.", "The LO–TO splitting is from Born charges and ε∞ found by perturbation theory in our DFT code with r²SCAN.", "The optical frequencies at Γ are without the shift of the longitudinal modes.", "The zone's boundary is listed only where a wave doubles the cell.", "The dispersion's lines are in the reciprocal axes of the conventional cell, and run from Γ up to the wave that doubles the primitive cell. A point with * is interpolated, which is least sure for the lowest branches, and can make a real mode imaginary. At ζ = 0 the longitudinal modes have their shift for that direction.", "A negative frequency is an imaginary one.", "Wavevectors q are in the reciprocal axes of the conventional cell.", "The remaining notes are on the crystal's structure and ground state.", "The gap in r²SCAN+rVV10 is typically 20 to 30% too narrow, by our tests."], "caution": "Some of these results are doubtful; see the notes after them.", "structure": {"cell": {"a": 6.799, "b": 6.709, "c": 8.652, "beta": 108.51}, "sites": [["Ba", "2e", 0.2219, 0.25, 0.4296], ["Sr", "2e", 0.2805, 0.25, 0.9515], ["Ti", "2e", 0.7203, 0.25, 0.8062], ["S", "2e", 0.902, 0.25, 0.0715], ["S", "2e", 0.9188, 0.25, 0.6399], ["S", "4f", 0.503, 0.0059, 0.2508]], "relaxed_in": "r²SCAN+rVV10", "starting_structure": "a calculated one from the Alexandria database"}, "values": {"has_imaginary_modes": true, "most_imaginary_frequency_cm-1": -20, "most_imaginary_at": "q = (1/2, 0, 0)", "highest_frequency_cm-1": 505, "optical_frequencies_at_gamma_cm-1": [-11, 54, 65, 70, 74, 82, 85, 88, 102, 105, 110, 110, 122, 138, 141, 144, 145, 148, 149, 152, 154, 160, 173, 173, 186, 187, 192, 204, 216, 245, 253, 398, 398, 440, 442, 456, 460, 472, 477], "highest_longitudinal_frequency_at_gamma_cm-1": 505, "frequencies_at_zone_boundary_cm-1": {"q = (1/2, 0, 0)": [-20, 17, 63, 65, 66, 72, 73, 75, 78, 87, 91, 97, 103, 106, 114, 114, 132, 135, 136, 139, 148, 150, 154, 167, 167, 167, 184, 184, 191, 199, 204, 219, 244, 253, 398, 401, 440, 441, 461, 462, 481, 492], "q = (1/2, 0, 1/2)": [-13, 30, 32, 43, 52, 61, 74, 84, 85, 92, 94, 97, 102, 104, 112, 118, 131, 139, 142, 144, 145, 148, 154, 164, 167, 170, 178, 186, 190, 190, 217, 222, 248, 250, 397, 399, 441, 441, 457, 466, 483, 486], "q = (0, 0, 1/2)": [8, 43, 44, 50, 55, 62, 75, 79, 83, 88, 96, 97, 99, 103, 108, 116, 137, 139, 142, 146, 150, 152, 160, 161, 166, 171, 178, 184, 191, 192, 210, 216, 248, 249, 398, 398, 440, 441, 460, 462, 473, 502], "q = (0, 1/2, 0)": [36, 36, 54, 54, 66, 66, 75, 75, 84, 84, 97, 97, 105, 105, 120, 120, 137, 137, 143, 143, 150, 150, 170, 170, 176, 176, 189, 189, 201, 201, 208, 208, 230, 230, 394, 394, 452, 452, 460, 460, 474, 474], "q = (0, 1/2, 1/2)": [48, 48, 59, 59, 67, 67, 79, 79, 90, 90, 93, 93, 106, 106, 117, 117, 134, 134, 141, 141, 150, 150, 174, 174, 177, 177, 191, 191, 201, 201, 206, 206, 226, 226, 393, 393, 450, 450, 455, 455, 481, 481], "q = (1/2, 1/2, 1/2)": [50, 50, 60, 60, 73, 73, 79, 79, 82, 82, 93, 93, 102, 102, 114, 114, 131, 131, 144, 144, 150, 150, 174, 174, 177, 177, 190, 190, 196, 196, 213, 213, 227, 227, 393, 393, 460, 460, 464, 464, 467, 467], "q = (1/2, 1/2, 0)": [56, 56, 63, 63, 68, 68, 78, 78, 87, 87, 100, 100, 104, 104, 111, 111, 128, 128, 143, 143, 152, 152, 176, 176, 178, 178, 189, 189, 197, 197, 211, 211, 224, 224, 394, 394, 459, 459, 462, 462, 469, 469]}, "dispersion_cm-1": {"(ζ, 0, 0)": {"ζ = 0": [-11, 0, 0, 0, 54, 65, 70, 74, 85, 86, 88, 102, 105, 110, 110, 122, 138, 144, 144, 145, 148, 150, 154, 160, 173, 173, 180, 186, 187, 198, 205, 216, 245, 258, 398, 400, 440, 442, 456, 463, 472, 500], "ζ = 1/4*": [-17, 12, 40, 48, 58, 70, 70, 71, 84, 86, 91, 97, 105, 107, 114, 124, 133, 136, 137, 144, 148, 151, 155, 164, 168, 172, 179, 186, 191, 198, 205, 217, 244, 256, 399, 400, 440, 442, 459, 463, 476, 497], "ζ = 1/2": [-20, 17, 63, 65, 66, 72, 73, 75, 78, 87, 91, 97, 103, 106, 114, 114, 132, 135, 136, 139, 148, 150, 154, 167, 167, 167, 184, 184, 191, 199, 204, 219, 244, 253, 398, 401, 440, 441, 461, 462, 481, 492]}, "(0, ζ, 0)": {"ζ = 0": [0, 0, 0, 48, 54, 65, 74, 81, 82, 85, 88, 102, 105, 110, 111, 122, 138, 141, 145, 148, 149, 150, 152, 154, 166, 173, 186, 187, 187, 192, 204, 216, 245, 253, 398, 398, 442, 456, 460, 465, 472, 477], "ζ = 1/4*": [13, 29, 42, 56, 58, 69, 75, 75, 82, 86, 91, 100, 102, 110, 116, 121, 136, 140, 145, 145, 150, 152, 158, 159, 172, 173, 186, 187, 194, 198, 204, 214, 239, 244, 395, 396, 446, 455, 459, 466, 470, 475], "ζ = 1/2": [36, 36, 54, 54, 66, 66, 75, 75, 84, 84, 97, 97, 105, 105, 120, 120, 137, 137, 143, 143, 150, 150, 170, 170, 176, 176, 189, 189, 201, 201, 208, 208, 230, 230, 394, 394, 452, 452, 460, 460, 474, 474]}, "(0, 0, ζ)": {"ζ = 0": [-11, 0, 0, 0, 54, 65, 70, 74, 83, 85, 88, 102, 105, 110, 110, 126, 138, 143, 144, 145, 148, 152, 154, 160, 173, 173, 178, 186, 187, 196, 207, 216, 245, 255, 398, 398, 440, 442, 456, 465, 472, 502], "ζ = 1/4*": [-5, 22, 28, 48, 57, 61, 72, 73, 76, 88, 92, 99, 104, 108, 113, 118, 136, 142, 142, 146, 149, 152, 156, 161, 172, 173, 176, 186, 188, 194, 209, 216, 246, 253, 398, 399, 440, 442, 458, 464, 473, 502], "ζ = 1/2": [8, 43, 44, 50, 55, 62, 75, 79, 83, 88, 96, 97, 99, 103, 108, 116, 137, 139, 142, 146, 150, 152, 160, 161, 166, 171, 178, 184, 191, 192, 210, 216, 248, 249, 398, 398, 440, 441, 460, 462, 473, 502]}}, "density_of_states": {"bin_width_cm-1": 40, "percent_of_modes": [3, 16, 19, 16, 18, 7, 2, 0, 0, 5, 0, 13, 2], "percent_imaginary": 0.2}, "mean_frequency_cm-1": null, "zero_point_energy_meV_per_atom": null, "vibrational_entropy_J_per_K_mol_atoms": null, "isochoric_heat_capacity_J_per_K_mol_atoms": null}, "ground_state": {"method": "r²SCAN+rVV10", "program": "our DFT code", "energy_above_hull_meV_per_atom": 20, "magnetic_order": "none"}, "notes_on_the_results": {"notes": ["There are imaginary modes at 3 of the 8 wavevectors that were calculated. The lowest calculated mode is 20i cm⁻¹ at q = (1/2, 0, 0). It has 71% of its kinetic energy on S and 15% on Sr, and moves the atoms mostly along b. S moves furthest. So the crystal would probably distort at 0 K, unless zero-point motion prevents it. Heat can make such a structure stable, which harmonic phonons can't show.", "The sums over the modes don't count as values, since they need every mode to be real. With every imaginary mode, which is 0.2% of all, taken as a real one of the same size, the sums over the zone give a mean frequency of 191 cm⁻¹, a zero-point energy of 35.5 meV per atom, and at 298 K an entropy of 34.3 and a heat capacity of 22.7 J/(K·mol of atoms). The lowest gap in the spectrum runs from 259 to 393 cm⁻¹."]}, "run_times": {"this_property": ["Our DFT code, r²SCAN+rVV10 single point (14 atoms, 48 k-points): 28 s on 4 vCPUs (AMD EPYC).", "Our DFT code, r²SCAN+rVV10 single point, 109 runs: from 8 s (14 atoms, 48 k-points) to 27 s (28 atoms, 24 k-points) on 16 vCPUs, summing to 34 min.", "Our DFT code, r²SCAN DFPT permittivity and Born charges with their ground state (14 atoms, 48 k-points, further k-points of its own for the field's response): 29 s on 16 vCPUs (AMD EPYC).", "phonopy, phonon spectrum and thermal properties from given force constants (14 atoms): 4 s on 4 vCPUs (AMD EPYC).", "phonopy, phonon density of states from given force constants (14 atoms): 2 s on 4 vCPUs (AMD EPYC).", "phonopy, phonon dispersion from given force constants (14 atoms): 2 s on 4 vCPUs (AMD EPYC).", "Together these used 9.3 vCPU-hours."]}}